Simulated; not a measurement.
{"formula": "LaNi2P2", "space_group": "I4/mmm", "property": "phonon spectrum", "method": {"name": "harmonic phonons by finite displacements in r²SCAN", "program": "The DFT code for the forces and phonopy 4.13 for the interpolation, with our own scripts for the force constants and sums", "known_error": "In our tests on crystals that r²SCAN makes metals without moments, the entropy at 298 K was typically 2% from the measured one and at worst 13% too low (13 crystals), the highest optical frequency at Γ, without any longitudinal shift, typically 4% and at worst 14% (14), and the zone's boundary wasn't tested."}, "notes": ["The force constants are from frozen waves at 10 distinct wavevectors, on a superlattice that is at least 11 Å across.", "The electrons are smeared by 0.15 eV, which weakens any anomaly that comes from the Fermi surface.", "The sums over the modes are given whether or not the crystal survives to each temperature, and leave out anharmonicity, thermal expansion and the electrons' part.", "The k-points can move a metal's low modes far: in our tests a denser mesh raised one by half in one metal, and made a large imaginary one real in another.", "An instability that the Fermi surface causes between the calculated wavevectors could be missed, as could a weak one to a uniform strain.", "The Debye temperature is that of a Debye spectrum with the same mean frequency, and can lie far from the usual one, which rests on the sound waves.", "The dispersion's lines are in the reciprocal axes of the conventional cell, and run from Γ up to the wave that doubles the primitive cell. A point with * is interpolated, which is least sure for the lowest branches, and can make a real mode imaginary.", "Wavevectors q are in the reciprocal axes of the conventional cell."], "caution": "The crystal's structure or ground state is in some doubt; see the notes after the results.", "values": {"has_imaginary_modes": false, "highest_frequency_cm-1": 341, "optical_frequencies_at_gamma_cm-1": [94, 94, 122, 122, 145, 170, 259, 291, 311, 311, 326, 326], "frequencies_at_zone_boundary_cm-1": {"q = (1/2, 0, 1/2)": [70, 83, 94, 99, 109, 120, 155, 171, 174, 267, 275, 314, 321, 327, 339], "q = (0, 0, 1)": [80, 80, 90, 90, 97, 106, 112, 112, 177, 277, 285, 311, 311, 330, 330], "q = (1/2, 1/2, 0)": [97, 98, 106, 127, 127, 134, 143, 171, 176, 234, 257, 326, 328, 337, 340]}, "dispersion_cm-1": {"(ζ, 0, 0)": {"ζ = 0": [0, 0, 0, 94, 94, 122, 122, 145, 170, 259, 291, 311, 311, 326, 326], "ζ = 1/4*": [53, 58, 71, 111, 116, 122, 132, 139, 171, 260, 289, 314, 320, 321, 329], "ζ = 1/2": [77, 84, 86, 101, 111, 119, 155, 169, 176, 263, 279, 314, 321, 329, 339], "ζ = 3/4*": [66, 81, 89, 93, 101, 129, 137, 143, 178, 274, 276, 309, 316, 326, 336], "ζ = 1": [80, 80, 90, 90, 97, 106, 112, 112, 177, 277, 285, 311, 311, 330, 330]}, "(ζ, ζ, 0)": {"ζ = 0": [0, 0, 0, 94, 94, 122, 122, 145, 170, 259, 291, 311, 311, 326, 326], "ζ = 1/8*": [37, 55, 76, 96, 104, 119, 122, 142, 171, 259, 289, 312, 316, 325, 326], "ζ = 1/4": [61, 97, 111, 115, 119, 127, 131, 131, 172, 254, 280, 316, 325, 326, 330], "ζ = 3/8*": [83, 104, 115, 120, 126, 127, 144, 162, 172, 240, 265, 322, 327, 335, 336], "ζ = 1/2": [97, 98, 106, 127, 127, 134, 143, 171, 176, 234, 257, 326, 328, 337, 340]}, "(0, 0, ζ)": {"ζ = 0": [0, 0, 0, 94, 94, 122, 122, 145, 170, 259, 291, 311, 311, 326, 326], "ζ = 1/4*": [25, 25, 29, 96, 96, 120, 120, 143, 172, 262, 292, 312, 312, 326, 326], "ζ = 1/2": [48, 48, 56, 99, 99, 116, 116, 134, 175, 270, 291, 311, 311, 328, 328], "ζ = 3/4*": [68, 68, 80, 97, 97, 113, 113, 120, 177, 276, 287, 311, 311, 330, 330], "ζ = 1": [80, 80, 90, 90, 97, 106, 112, 112, 177, 277, 285, 311, 311, 330, 330]}}, "density_of_states": {"bin_width_cm-1": 20, "percent_of_modes": [0, 0, 1, 6, 12, 13, 12, 7, 9, 0, 0, 0, 4, 7, 2, 8, 19, 0]}, "mean_frequency_cm-1": 193, "mean_frequency_by_element_cm-1": {"La": 110, "Ni": 160, "P": 268}, "debye_temperature_of_the_mean_frequency_K": 370, "widest_gap_cm-1": 54, "branch_groups": [{"branches": 9, "range_cm-1": [0, 180], "kinetic_energy_percent": {"Ni": 54, "La": 33, "P": 13}}, {"branches": 2, "range_cm-1": [234, 292], "kinetic_energy_percent": {"P": 74, "Ni": 25}}, {"branches": 4, "range_cm-1": [309, 341], "kinetic_energy_percent": {"P": 83, "Ni": 17}}], "zero_point_energy_meV_per_atom": 35.9, "vibrational_free_energy_meV_per_atom": {"50 K": 35, "100 K": 32, "200 K": 15, "298 K": -13, "600 K": -139, "1000 K": -366}, "vibrational_entropy_J_per_K_mol_atoms": {"50 K": 3.0, "100 K": 10.2, "200 K": 22.5, "298 K": 31.3, "600 K": 47.9, "1000 K": 60.5}, "isochoric_heat_capacity_J_per_K_mol_atoms": {"50 K": 6.6, "100 K": 14.2, "200 K": 20.8, "298 K": 22.9, "600 K": 24.4, "1000 K": 24.7}, "isochoric_specific_heat_at_298_K_J_per_g_K": 0.36, "mean_on_site_force_constant_N_per_m": {"La": 107, "Ni": 108, "P": 144}, "rms_displacement_along_one_axis_at_298_K_Å": {"La": 0.077, "Ni": 0.095, "P": 0.088}, "rms_displacement_along_one_axis_at_0_K_Å": {"La": 0.035, "Ni": 0.047, "P": 0.05}, "rms_displacement_by_axis_at_298_K_Å": {"La": {"c": 0.082, "perpendicular to c": 0.074}, "Ni": {"c": 0.102, "perpendicular to c": 0.092}, "P": {"c": 0.097, "perpendicular to c": 0.083}}}, "measured": ["Measured: Debye temperature 426 K (ThCr2Si2-type body-centred tetragonal, ceramic, calorimetric, low-temperature heat capacity)."], "structure": {"cell": {"a": 3.902, "c": 10.529}, "sites": [["La", "2a", 0, 0, 0], ["Ni", "4d", 0, 0.5, 0.25], ["P", "4e", 0, 0, 0.3559]], "relaxed_in": "r²SCAN", "starting_structure": "a measured one from the Crystallography Open Database"}, "ground_state": {"method": "r²SCAN", "program": "dft", "energy_above_hull_meV_per_atom": 14, "magnetic_order": "none"}, "notes_on_the_results": {"notes": ["The zone's boundary is listed only where a wave doubles the cell. The softest mode there has 64% of its kinetic energy on Ni, 21% on P and 16% on La, and moves the atoms mostly perpendicular to c. Ni moves furthest.", "The remaining notes are on the crystal's structure and ground state.", "Its cell's c ends 9% longer than in the measured structure from which it began, which is beyond the usual error."]}, "run_times": {"this_property": ["r²SCAN single point (5 atoms, 2,048 k-points): 37 s on 4 vCPUs (Intel Xeon).", "r²SCAN single point, 35 runs: from 20 s (5 atoms, 2,048 k-points) to 2.8 min (20 atoms, 512 k-points) on 16 vCPUs, summing to 43 min.", "phonopy, phonon spectrum and thermal properties from given force constants (5 atoms): 2 s on 4 vCPUs (AMD EPYC).", "phonopy, phonon density of states from given force constants (5 atoms): 1 s on 4 vCPUs (AMD EPYC).", "phonopy, phonon dispersion from given force constants (5 atoms): 1 s on 4 vCPUs (AMD EPYC).", "Together these used 12 vCPU-hours."]}}